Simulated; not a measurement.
{"formula": "LuWO4Cl", "space_group": "P-1", "property": "orbital make-up of the electronic states", "method": {"name": "r²SCAN, with Löwdin's projections of the states", "program": "our DFT code", "known_error": "In our tests on 61 crystals, our DFT code and VASP agreed within 0.05 eV on a centre and 1 point on a share nine times in ten, but another choice of orbitals often changes a share by 10 to 60% of itself, and typically moves a centre by 0.1 eV, or by 0.3 for an early metal's d and 0.7 for a metal's p."}, "notes": ["Our DFT code projects the states on free atoms' orbitals, made orthogonal by Löwdin's method, and our own script averages over energy, so counts and shares are approximate.", "A shell's centre is the mean energy of the middle 80% of its filled states, over all its element's atoms, and its marks are the means around their 10% and 90% points. Its count includes its share of the bonds, so a formally empty shell has one too.", "What a shell has below the lowest energy that is counted, as in the 2s bands of N, O and F, is left out, so its count can be short.", "Energies are from the valence-band top, and states are counted down to −12 eV. A shell may have gaps between its marks, so its centre is a mean and needn't be a level. Weight in a distant band can pull a mark far out, and the centre too.", "The shares of the highest filled and the lowest empty state are means over any states that are degenerate with them. Those within 0.3 eV can differ, since a flatter band nearby can outweigh that state.", "The rest of the states lies in shells that aren't named, such as most elements' outer s, or in no orbital, as between the atoms. Most metals' empty p shells aren't projected on, so their neighbours' counts and shares take in part of that weight.", "The d shell of Lu is wide enough to take in part of the neighbours' states, so its weight in the filled states can be too high.", "r²SCAN puts Lu's filled 4f levels too high, so their centre is too shallow.", "These states are calculated without spin–orbit coupling, which would split Lu 4f and W 5d.", "The remaining notes are on the crystal's structure and ground state.", "In a wide-gap oxide of Ti, V, Nb, Ta, Mo or W, the gap in r²SCAN is typically 0 to 15% below the measured edge of absorption, by our tests."], "values": {"filled_shells": {"Lu 5d": {"electrons_per_atom": 1.1, "centre_eV": -3.21, "lower_mark_eV": -5.1, "upper_mark_eV": -1.1}, "Lu 4f": {"electrons_per_atom": 14.0, "centre_eV": -2.4, "lower_mark_eV": -2.7, "upper_mark_eV": -2.0}, "W 5d": {"electrons_per_atom": 3.1, "centre_eV": -4.49, "lower_mark_eV": -5.3, "upper_mark_eV": -3.1}, "O 2p": {"electrons_per_atom": 4.8, "centre_eV": -2.94, "lower_mark_eV": -5.0, "upper_mark_eV": -1.1}, "Cl 3p": {"electrons_per_atom": 5.5, "centre_eV": -1.08, "lower_mark_eV": -2.6, "upper_mark_eV": -0.3}}, "shares_within_0.3_eV_of_the_valence_band_top_percent": {"Cl 3p": 85, "O 2p": 10, "Lu 5d": 2, "Lu 4f": 1, "the rest": 1}, "shares_within_0.3_eV_of_the_conduction_band_bottom_percent": {"W 5d": 54, "O 2p": 23, "Lu 5d": 18, "Cl 3p": 1, "the rest": 4}, "shares_of_the_highest_filled_state_percent": {"Cl 3p": 88, "O 2p": 7, "Lu 5d": 2, "Lu 4f": 1, "the rest": 1}, "shares_of_the_lowest_empty_state_percent": {"W 5d": 54, "Lu 5d": 23, "O 2p": 19, "Cl 3p": 2, "the rest": 2}}, "structure": {"cell": {"a": 5.891, "b": 6.51, "c": 6.862, "alpha": 73.56, "beta": 76.96, "gamma": 70.64}, "sites": [["Lu", "2i", 0.2422, 0.2008, 0.3679], ["W", "2i", 0.3814, 0.3561, 0.7644], ["O", "2i", 0.0909, 0.5218, 0.701], ["O", "2i", 0.3594, 0.252, 0.0319], ["O", "2i", 0.4182, 0.4749, 0.3116], ["O", "2i", 0.4746, 0.1294, 0.6313], ["Cl", "2i", -0.0015, 0.0329, 0.7293]], "relaxed_in": "r²SCAN", "starting_structure": "a calculated one from the Materials Project"}, "ground_state": {"method": "r²SCAN", "program": "our DFT code", "energy_above_hull_meV_per_atom": 0, "magnetic_order": "none"}, "run_times": {"this_property": ["Our DFT code, r²SCAN single point with density of states (14 atoms, 100 k-points, 900-point k-mesh for the density of states): 45 s on 16 vCPUs (AMD EPYC)."]}}